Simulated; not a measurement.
{"formula": "Mn7SiO12", "space_group": "I4_1/acd", "property": "relaxed structure and ground state", "method": {"name": "r²SCAN+U (U = 1.7 eV on Mn)", "program": "dft", "in_general": "The crystal is relaxed with density functional theory in a plane-wave PAW code, using r²SCAN+U, with spin. That is r²SCAN, a meta-GGA functional, with Dudarev's U of 1.4 eV on Ti, 1 eV on V, 1 eV on Cr, 1.7 eV on Mn, 2.5 eV on Fe, 2.3 eV on Co, 2.4 eV on Ni, 2.7 eV on Mo and 3 eV on W. DFT starts from a learned potential's guess (PET-MAD or PET-OMat) where that lies near the starting structure, and from the starting structure too where the guess goes far. A few collinear magnetic orders are tried wherever a moment survives, and the relaxation keeps the starting symmetry unless such an order, or an order of the orbitals, lowers it. All this is at 0 K, for perfectly ordered crystals, without zero-point energy, spin–orbit coupling or long-range dispersion forces. Each U acts on the metal's d orbitals, made orthogonal to its neighbours' orbitals. Shinagawa et al. fitted the values to oxides' enthalpies and cathodes' voltages (2026, arXiv:2611.35542), and we refitted V's and Fe's to measured enthalpies, since theirs act on other orbitals and are too strong on these. With a U the d electrons can settle in several states. So where a magnetic ion's electrons have a choice of orbitals, or a magnet has little or no gap, the DFT code searches for the lowest state within the cell. Where its orbitals have less symmetry than the crystal, the atoms are free to follow. Bonding puts some charge into orbitals that are formally empty, most often under 0.4 of an electron for each orbital and spin, but up to about 0.75 in those that point at the anions around trivalent or tetravalent Mn or Ni. So a d shell's printed occupations add up to more than its ion's count, by about 0.3 for a divalent ion in an oxide, 1 for a trivalent one, 2 for a tetravalent one, and 2 to 4.5 where it is formally empty.", "caveats": ["The reference energies of O₂, F₂, Cl₂ and each metal with a U, and most values of U, were fitted to measured formation enthalpies, which may have included this crystal's."]}, "caution": "Some of these results are doubtful; see the notes after them.", "values": {"volume_Å3_per_atom": 10.51, "density_g_per_cm3": 4.77, "formation_energy_eV_per_atom": -2.225, "band_gap_eV": 0.57, "least_direct_gap_eV": 0.57, "magnetic_order": "ferromagnetic", "net_spin_moment_μB_per_formula_unit": 29.0, "largest_atomic_spin_moment_μB": 4.21}, "structure": {"origin_choice": 2, "cell": {"a": 9.469, "c": 18.76}, "sites": [["Mn", "8b", 0, 0.25, 0.125], ["Mn", "16c", 0, 0, 0], ["Mn", "16e", 0.0344, 0, 0.25], ["Mn", "16f", 0.2326, 0.4826, 0.125], ["Si", "8a", 0, 0.25, 0.375], ["O", "32g", 0.0791, 0.1351, 0.9249], ["O", "32g", 0.1049, 0.1022, 0.6953], ["O", "32g", 0.144, 0.0738, 0.057]], "relaxed_in": "r²SCAN+U (U = 1.7 eV on Mn)", "starting_structure": "a measured one from the Crystallography Open Database", "before_relaxation": {"space_group": "I4_1/acd", "origin_choice": 2, "cell": {"a": 9.427, "c": 18.695}, "sites": [["Mn", "8b", 0, 0.25, 0.125], ["Mn", "16c", 0, 0, 0], ["Mn", "16e", 0.0337, 0, 0.25], ["Mn", "16f", 0.2326, 0.4826, 0.125], ["Si", "8a", 0, 0.25, 0.375], ["O", "32g", 0.078, 0.134, 0.9254], ["O", "32g", 0.105, 0.1003, 0.6961], ["O", "32g", 0.1452, 0.0734, 0.0568]]}}, "measured": ["Measured at an unlisted temperature: a = 9.427 Å and c = 18.695 Å (Miletich et al., Physics and Chemistry of Minerals, 1998; COD 9006542). The relaxed volume is 1.2% larger. In the measured cell, the relaxed fractional coordinates put every atom within 0.03 Å of its measured place."], "notes_on_the_results": {"notes": ["Relaxed Mn₇SiO₁₂: space group I4_1/acd, 80 atoms in the primitive cell, 10.51 Å³ per atom, 4.77 g/cm³", "Neighbours: Mn1 has 8 O (4 at 2.16 and 4 at 2.50 Å) [distorted MnO₈ cube]. Mn2 has 6 O (2 at 1.87, 2 at 2.04 and 2 at 2.21 Å) [MnO₆ octahedron, uneven bonds, angles 81 to 99°]. Mn3 and Mn4 have 6 O (4 at 1.93 to 1.99 and 2 at 2.25 to 2.28 Å). Si has 4 O at 1.62 Å [SiO₄ tetrahedron]. O1 has 1 Si at 1.62 Å and 3 Mn (1 at 2.04, 1 at 2.25 and 1 at 2.28 Å). O2 has 4 Mn at 1.93 to 2.21 Å. O3 has 4 Mn (3 at 1.87 to 1.99 and 1 at 2.50 Å). The shortest Mn–Mn distance is 3.11 Å and Mn–Si 3.33 Å.", "Formation energy: −2.225 eV per atom, from Mn's fitted energy, Si (space group Fd-3m) and O₂'s fitted energy.", "Magnetism: ferromagnetic, with a net moment of 29.00 μB per formula unit (μ₀M = 1.607 T). The moments within atomic spheres, whose radii are about 0.4 of each atom's shortest bond and so grow with it, are Mn1 4.21, Mn2 3.35, Mn3 3.47, Mn4 3.45, O1 0.08, O3 −0.05 μB.", "This is the lowest state found from 19 collinear starts. On the structure relaxed from parallel spins, rougher runs with fewer k-points give the states these energies in meV per Mn, by the share of pairs that are opposed: parallel, 0; all of Mn1–Mn4 at 3.11 Å, none of Mn2–Mn3 at 3.13 Å, none of Mn2–Mn4 at 3.22 Å and none at 3.46 Å, +20; half of Mn1–Mn4 at 3.11 Å, half of Mn2–Mn3 at 3.13 Å, 1/4 of Mn2–Mn4 at 3.22 Å and 1/4 at 3.46 Å, +24. With each relaxed and with the full k-points, the best other state lies 16.9 meV per Mn higher. The list leaves out further states, from +31 up.", "Occupations of the d shells' natural orbitals, out of 1 for each spin, with U = 1.7 eV on Mn: Mn1, majority 1.00 × 2, 0.99, 0.98, 0.94 and minority 0.10, 0.06, 0.04, 0.03, 0.02; Mn2, majority 1.00, 0.99 × 2, 0.98, 0.48 and minority 0.24, 0.13, 0.09, 0.07, 0.04; Mn3, majority 0.99 × 3, 0.98, 0.54 and minority 0.23, 0.12, 0.08, 0.05 × 2; Mn4, majority 0.99 × 3, 0.98, 0.52 and minority 0.23, 0.13, 0.08, 0.05 × 2.", "These electrons may settle in several states, and this is the lowest that a search found in this cell.", "Band gap (r²SCAN+U): 0.57 eV, direct, at a point near k = (0.45, 0.45, 0). Both edges belong to the majority spin. Here k is in the reciprocal axes of the conventional cell."]}, "run_times": {"this_calculation": ["The learned potential PET-OMat, first guess at the structure, which DFT may not use (80 atoms): 14 s on 4 vCPUs (AMD EPYC).", "r²SCAN+U single point, 27 runs (spin-polarised): from 19 s (80 atoms, 9 k-points, light settings) to 2.0 min (80 atoms, 4×4×4 k-mesh) on 16 vCPUs, summing to 22 min.", "r²SCAN+U search for the lowest filling of the orbitals, 2 runs (80 atoms, 9 k-points, spin-polarised, light settings): 46 to 68 s each on 16 vCPUs (Intel Xeon).", "r²SCAN+U relaxation, 3 runs (80 atoms, 3×3×3 k-mesh, spin-polarised, 6 steps): 1.9 to 2.0 min each on 16 vCPUs (Intel Xeon), summing to 5.8 min.", "r²SCAN+U single point with band energies, 3 runs (80 atoms, 75 k-points, spin-polarised): from 90 s (bands at 17 k-points) to 2.6 min (bands at 41 k-points) on 16 vCPUs, summing to 6.2 min.", "Together these used 9.7 vCPU-hours."]}}